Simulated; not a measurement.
{"formula": "Zr2Fe3Ga", "space_group": "P6_3/mmc", "property": "Bader charges", "method": {"name": "r²SCAN, with Bader's analysis of the density", "program": "our DFT code", "known_error": "In our tests on over 100 crystals, our DFT code's and VASP's mean charges of an element differed by 0.01 e in the median, and by about 0.3 e at most, in perchlorates, where our DFT code's match a calculation with all the electrons."}, "notes": ["A Bader charge is not an oxidation state: in a salt it's usually smaller, and in an alloy it also counts how the atoms share the space.", "Our own script averages the atoms' charges, and gives any maximum of the density on a bond between two like atoms of a non-metal or metalloid to those atoms.", "Electrons between the atoms, as in an electride, count as an atom's unless the density has a maximum there.", "The remaining notes are on the crystal's structure and ground state.", "r²SCAN puts the magnetic metals Cr, Fe and Co too low in energy beside many of their compounds, so one that has been made can seem unstable, most of all where that element is among its competing phases.", "r²SCAN can give a metal moments that are too large, or that the real one lacks, and can choose the wrong order."], "values": {"mean_charges_e": {"Zr": 1.28, "Fe": -0.6, "Ga": -0.76}, "mean_basin_volumes_Å3": {"Zr": 14.8, "Fe": 15.0, "Ga": 16.4}}, "structure": {"cell": {"a": 5.046, "c": 8.258}, "sites": [["Zr", "4f", "1/3", "2/3", 0.0629], ["Fe", "6h", 0.8284, 0.6568, 0.25], ["Ga", "2a", 0, 0, 0]], "relaxed_in": "r²SCAN", "starting_structure": "a calculated one from the Materials Project"}, "ground_state": {"method": "r²SCAN", "program": "our DFT code", "energy_above_hull_meV_per_atom": 17, "magnetic_order": "antiferromagnetic"}, "run_times": {"this_property": ["Our DFT code, r²SCAN single point with Bader charges (12 atoms, 600 k-points, spin-polarised): 59 s on 16 vCPUs (Intel Xeon)."]}}